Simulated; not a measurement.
{"formula": "AgBiP2Se6", "space_group": "R-3", "property": "relaxed structure and ground state", "method": {"name": "B3LYP", "program": "dft", "in_general": "The crystal is relaxed with density functional theory in a plane-wave PAW code, using B3LYP, a hybrid functional that was fitted to molecules, with a fifth of exact exchange, with spin. DFT starts from a learned potential's guess (PET-MAD or PET-OMat) where that lies near the starting structure, and from the starting structure too where the guess goes far. A few collinear magnetic orders are tried wherever a moment survives, and the relaxation keeps the starting symmetry unless such an order lowers it. All this is at 0 K, for perfectly ordered crystals, without zero-point energy, spin–orbit coupling, a Hubbard U or long-range dispersion forces. Here r²SCAN relaxes each crystal first and searches its magnetic orders. B3LYP then relaxes it again on a coarser k-mesh, and its energy is corrected to the usual mesh by the change that r²SCAN shows between the two. In HSE06, where we tested it, that leaves an error of about 2 meV per atom in an insulator, and up to 20 in a metal. Where both functionals give a crystal no moments and a gap of over 0.15 eV, and r²SCAN shows that the coarser mesh displaces its structure, that is corrected in the same way.", "caveats": ["Spin–orbit coupling, which is left out, may narrow this gap. In our tests on 266 insulators with bismuth, pooled over methods from PBE and r²SCAN to hybrids and G₀W₀, it took 0.45 eV off the gap in the median, and up to 1.7."]}, "caution": "Some of these results are doubtful; see the notes after them.", "structure": {"cell": {"a": 6.905, "c": 70.322}, "sites": [["Ag", "6c", 0, 0, 0.1061], ["Bi", "6c", 0, 0, 0.4151], ["P", "6c", 0, 0, 0.2312], ["P", "6c", 0, 0, 0.2638], ["Se", "18f", -0.0191, 0.353, 0.6065], ["Se", "18f", 0.0096, 0.6243, 0.8877]], "relaxed_in": "B3LYP", "starting_structure": "a measured one from the Crystallography Open Database", "before_relaxation": {"space_group": "R-3", "cell": {"a": 6.652, "c": 39.615}, "sites": [["Ag", "6c", 0, 0, 0.0944], ["Bi", "6c", 0, 0, 0.412], ["P", "6c", 0, 0, 0.2221], ["P", "6c", 0, 0, 0.279], ["Se", "18f", 0.0012, 0.3761, 0.6278], ["Se", "18f", 0.0098, 0.6437, 0.8712]]}}, "values": {"volume_Å3_per_atom": 48.4, "density_g_per_cm3": 2.93, "formation_energy_eV_per_atom": -0.225, "band_gap_eV": 2.61, "least_direct_gap_eV": 2.88, "magnetic_order": "none"}, "measured": ["The calculation began from the structure of COD 4327327 (Gave et al., Inorganic Chemistry, 2005, doi:10.1021/ic050357+)."], "notes_on_the_results": {"notes": ["Relaxed AgBiP₂Se₆: space group R-3, 20 atoms in the primitive cell, 48.40 Å³ per atom, 2.93 g/cm³", "Neighbours: Ag has 3 Se at 2.67 Å [AgSe₃, with angles of 117°]. Bi has 6 Se (3 at 2.93 and 3 at 3.09 Å) [BiSe₆ octahedron, angles 77 to 99°]. P1 has 3 Se at 2.22 Å and 1 P at 2.30 Å. P2 has 3 Se at 2.21 Å and 1 P at 2.30 Å. Se1 has 1 P at 2.21 Å and 1 Bi at 2.93 Å (P–Se–Bi 104°). Se2 has 1 P at 2.22 Å, 1 Ag at 2.67 Å (P–Se–Ag 109°) and 1 Bi at 3.09 Å.", "The strongest bonds, judged by their lengths, form layers, and the shortest contact between those is Se–Se at 7.95 Å.", "DFT ends in this structure both from the starting structure and from a learned potential's guess. Those two relaxations were in r²SCAN, from whose result B3LYP went on.", "Formation energy: −0.225 eV per atom, from fcc Ag (space group Fm-3m), rhombohedral Bi (space group R-3m), black P (space group Cmce; measured enthalpies usually start from red P or else from white P, which lies higher) and trigonal Se (space group P3_121).", "Magnetism: no moments.", "r²SCAN had relaxed the crystal to 27.20 Å³ per atom.", "Band gap (B3LYP): 2.61 eV, indirect, from a point near k = (0.25, 0, 1) to Γ. At their nearest, the two edges' k-points lie 0.28 Å⁻¹ apart. The least direct gap is 2.88 eV, at Γ. Spin–orbit coupling, which is left out, may narrow this gap. In our tests on 266 insulators with bismuth, pooled over methods from PBE and r²SCAN to hybrids and G₀W₀, it took 0.45 eV off the gap in the median, and up to 1.7. On this structure r²SCAN's gap is 1.85 eV, and its least direct gap is 2.07 eV. Here k is in the reciprocal axes of the conventional cell."], "on_the_method": {"caveats": ["Its layers, chains or molecules are all but unbound in this functional, so its volume probably depends on where the relaxation stopped."]}}, "run_times": {"this_calculation": ["r²SCAN single point, 3 runs (20 atoms): from 10 s (16 k-points, cell with vacuum) to 15 s (25 k-points, spin-polarised) on 4 vCPUs (AMD EPYC), summing to 39 s.", "r²SCAN single point (20 atoms, 49 k-points, cell with vacuum): 11 s on 16 vCPUs (Intel Xeon).", "r²SCAN relaxation, 4 runs (20 atoms): from 6 s (16 k-points, 3 steps) to 24 s (25 k-points, 7 steps) on 16 vCPUs, summing to 54 s.", "B3LYP relaxation (20 atoms, 16 k-points, 22 steps): 8.9 min on 16 vCPUs (Intel Xeon).", "B3LYP relaxation (20 atoms, 16 k-points, cell with vacuum, 2 steps): 1.7 min on 32 vCPUs (AMD EPYC).", "r²SCAN single point with band energies, 2 runs (20 atoms, 16 k-points, cell with vacuum): 18 s (bands at 27 k-points) and 21 s (bands at 18 k-points) on 16 vCPUs.", "B3LYP single point with band energies (20 atoms, 16 k-points, bands at 3 k-points, cell with vacuum): 3.6 min on 32 vCPUs (AMD EPYC).", "Together these used 5.7 vCPU-hours."]}}